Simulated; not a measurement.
{"material": "amorphous Si₀.₉Hf₀.₁O₂ on Ge", "family": "amorphous insulators on silicon, germanium and other cubic channels", "design": {"channel": "Ge", "host": "Si", "guest": "Hf", "share": 0.1, "nitrogen": 0}, "what": "one periodic stack of amorphous Si₀.₉Hf₀.₁O₂ and Ge(001), with two interfaces", "formula": "Hf5Ge88O110Si42", "method": "A stack is periodic, with two abrupt interfaces on Ge(001), and has no native oxide, interlayer, hydrogen or fixed charge. The insulator has just enough extra anions to take the electrons of the faces' cut bonds. The insulator was melted and quenched between the faces by the learned potential PET-MAD, with every mass set to 25 u, under restraints that keep the channel whole, its back bonds free of anions, the anions apart and the film unpolarised. Then r²SCAN relaxed it for up to about eight steps at one k-point, with the channel's inner planes held, and lined up the two sides by the potentials at their atoms. The insulator's edges are medians over 6 cells of the glass alone, which PET-MAD quenched and r²SCAN relaxed. They are from PBE0 with 1/ε∞ of exact exchange, in one snapshot of PET-MAD's zero-point and 300 K vibrations. The channel's edges are HSE06's at r²SCAN's lattice, with the valence edge raised as spin–orbit coupling raises r²SCAN's. The code is our DFT code, but for the channel's lattice and spin–orbit shift and the glass's ε∞, which are VASP's.", "check_against_measurements": {"summary": "This method failed its check, against internal photoemission from one group on 12 channels and photoemission from seven groups on silicon. Between channels, a change in the insulator's conduction edge over the channel's valence edge was 0.68 eV off (root mean square), where 0.5 was allowed and predicting no change gives 0.70. A change of insulator was 0.69 eV off for electrons, against 0.64, and 0.87 for holes, against 0.92. Without silica, both were about twice as far off as predicting no change. Against internal photoemission, the conduction edges of insulators other than silica lay 0.5 eV too low on silicon, on average, and 0.5 eV too high on germanium. Barriers for holes were 0.7 eV too high on average, and Al₂O₃'s and HfO₂'s on silicon 0.9 to 2.3 eV too high. Nine of the alloy channels weren't compared, SiGe among them. The channel's gap, which the barrier for electrons subtracts, is unchecked, as are the density, the permittivity and the bonds.", "properties": {}}, "caveats": ["The potential feels no long-range field, and it sets where the ions near the interface end up, and so the interface's dipole. Melting eight pairs again in r²SCAN moved their mean barriers by up to 0.7 eV, and the standard errors leave that out.", "A stack has a gap if r²SCAN gives it over 0.3 eV at its one k-point. The others are averaged in, and the mean is unsound if they are the majority.", "By our own rule, a cell is partly crystallised if its cations' strongest Bragg peak is over half a perfect crystal's. Glassy ones have 0.15 to 0.4 of it, and some lie between.", "The hybrid's gaps of these glasses can miss those of real films by about 2 eV either way. Silica's is 9.9 eV against a measured 8.9 (Afanas'ev and Stesmans, 2000)."], "this_stack": {"electron_barrier_ev": 3.727, "hole_barrier_ev": 4.786, "r2scan_gap_at_one_k_point_ev": 0.75}, "mean_of_all_stacks": {"electron_barrier_ev": 4.403, "hole_barrier_ev": 4.111, "percent_with_a_gap": 80.0}, "partly_crystallised": false, "strongest_bragg_peak_of_the_cations": 0.226, "mean_atom_of_the_channel_faces": {"bonds_to_insulator_anions": 2.125, "bonds_to_insulator_cations": 0.0, "bonds_along_the_face": 0.0, "share_with_under_four_bonds": 0.0}, "largest_force_left_ev_angstrom": 0.103, "quench_ps": 13.8, "structure_from_learned_potential": {"lattice_angstrom": [[11.361, 0.0, 0.0], [0.0, 11.361, 0.0], [0.0, 0.0, 32.791]], "sites_fractional": [["Ge", 0.0054, 0.9857, 0.4364], ["Ge", 0.2972, 0.2882, 0.4331], ["Ge", 0.0292, 0.5181, 0.4277], ["Ge", 0.2582, 0.7096, 0.4387], ["Ge", 0.5226, 0.0326, 0.4324], ["Ge", 0.7609, 0.2223, 0.4278], ["Ge", 0.5245, 0.4742, 0.4458], ["Ge", 0.699, 0.7188, 0.4391], ["Ge", 0.1355, 0.3701, 0.3891], ["Ge", 0.3895, 0.1428, 0.3873], ["Ge", 0.1493, 0.8697, 0.3965], ["Ge", 0.3977, 0.604, 0.3922], ["Ge", 0.6372, 0.3729, 0.3918], ["Ge", 0.885, 0.0998, 0.3866], ["Ge", 0.618, 0.8693, 0.3917], ["Ge", 0.8687, 0.6322, 0.3956], ["Ge", 0.0013, 0.2465, 0.3477], ["Ge", 0.2558, 0.0044, 0.3493], ["Ge", 0.0042, 0.7565, 0.3509], ["Ge", 0.2552, 0.5026, 0.3468], ["Ge", 0.5113, 0.2605, 0.3447], ["Ge", 0.745, 0.9902, 0.3463], ["Ge", 0.4928, 0.749, 0.3472], ["Ge", 0.7558, 0.5049, 0.3486], ["Ge", 0.125, 0.125, 0.3032], ["Ge", 0.375, 0.375, 0.3032], ["Ge", 0.125, 0.625, 0.3032], ["Ge", 0.375, 0.875, 0.3032], ["Ge", 0.625, 0.125, 0.3032], ["Ge", 0.875, 0.375, 0.3032], ["Ge", 0.625, 0.625, 0.3032], ["Ge", 0.875, 0.875, 0.3032], ["Ge", 0.0, 0.0, 0.2598], ["Ge", 0.25, 0.25, 0.2598], ["Ge", 0.0, 0.5, 0.2598], ["Ge", 0.25, 0.75, 0.2598], ["Ge", 0.5, 0.0, 0.2598], ["Ge", 0.75, 0.25, 0.2598], ["Ge", 0.5, 0.5, 0.2598], ["Ge", 0.75, 0.75, 0.2598], ["Ge", 0.125, 0.375, 0.2165], ["Ge", 0.375, 0.125, 0.2165], ["Ge", 0.125, 0.875, 0.2165], ["Ge", 0.375, 0.625, 0.2165], ["Ge", 0.625, 0.375, 0.2165], ["Ge", 0.875, 0.125, 0.2165], ["Ge", 0.625, 0.875, 0.2165], ["Ge", 0.875, 0.625, 0.2165], ["Ge", 0.0, 0.25, 0.1732], ["Ge", 0.25, 0.0, 0.1732], ["Ge", 0.0, 0.75, 0.1732], ["Ge", 0.25, 0.5, 0.1732], ["Ge", 0.5, 0.25, 0.1732], ["Ge", 0.75, 0.0, 0.1732], ["Ge", 0.5, 0.75, 0.1732], ["Ge", 0.75, 0.5, 0.1732], ["Ge", 0.125, 0.125, 0.1299], ["Ge", 0.375, 0.375, 0.1299], ["Ge", 0.125, 0.625, 0.1299], ["Ge", 0.375, 0.875, 0.1299], ["Ge", 0.625, 0.125, 0.1299], ["Ge", 0.875, 0.375, 0.1299], ["Ge", 0.625, 0.625, 0.1299], ["Ge", 0.875, 0.875, 0.1299], ["Ge", 0.9979, 0.0046, 0.0862], ["Ge", 0.2451, 0.254, 0.0848], ["Ge", 0.0057, 0.4957, 0.0849], ["Ge", 0.2516, 0.7499, 0.0871], ["Ge", 0.4998, 0.0039, 0.0887], ["Ge", 0.7495, 0.2548, 0.0867], ["Ge", 0.5053, 0.4971, 0.0847], ["Ge", 0.7512, 0.7511, 0.0876], ["Ge", 0.1119, 0.3575, 0.0358], ["Ge", 0.383, 0.1343, 0.0462], ["Ge", 0.1371, 0.8907, 0.0461], ["Ge", 0.3805, 0.6257, 0.0437], ["Ge", 0.6369, 0.3799, 0.0395], ["Ge", 0.8801, 0.1396, 0.0442], ["Ge", 0.6296, 0.8829, 0.0479], ["Ge", 0.8901, 0.6411, 0.0462], ["Ge", 0.9803, 0.2246, 0.9807], ["Ge", 0.2771, 0.9973, 0.0031], ["Ge", 0.0459, 0.7431, 0.0044], ["Ge", 0.2397, 0.5106, 0.0009], ["Ge", 0.5249, 0.2304, 0.0007], ["Ge", 0.7374, 0.0242, 0.0062], ["Ge", 0.4817, 0.7854, 0.0081], ["Ge", 0.7805, 0.5119, 0.0026], ["O", 0.7068, 0.6784, 0.8048], ["O", 0.8197, 0.2428, 0.6703], ["Si", 0.7021, 0.5237, 0.6034], ["O", 0.8535, 0.2117, 0.9465], ["O", 0.6234, 0.1174, 0.9864], ["Si", 0.8994, 0.5212, 0.9216], ["Si", 0.9606, 0.2324, 0.7695], ["Hf", 0.5637, 0.0376, 0.8579], ["O", 0.5051, 0.5362, 0.948], ["O", 0.6375, 0.4714, 0.8311], ["O", 0.1269, 0.3811, 0.5875], ["Si", 0.4999, 0.7272, 0.8699], ["Si", 0.5973, 0.5888, 0.805], ["Hf", 0.4924, 0.1336, 0.6764], ["Si", 0.7303, 0.9622, 0.6456], ["O", 0.8149, 0.8491, 0.6534], ["O", 0.616, 0.6726, 0.894], ["Si", 0.5011, 0.0066, 0.7649], ["O", 0.4182, 0.9625, 0.6664], ["O", 0.5259, 0.119, 0.6155], ["Si", 0.3282, 0.2997, 0.7273], ["O", 0.8748, 0.2579, 0.4629], ["Si", 0.8416, 0.6398, 0.7995], ["O", 0.2659, 0.5064, 0.9419], ["O", 0.128, 0.7405, 0.7911], ["O", 0.9431, 0.333, 0.5384], ["Si", 0.7915, 0.7096, 0.6512], ["Hf", 0.2753, 0.8735, 0.7062], ["O", 0.5997, 0.0401, 0.542], ["O", 0.0715, 0.0973, 0.9742], ["Hf", 0.7348, 0.0624, 0.7459], ["O", 0.1185, 0.6054, 0.0036], ["O", 0.4556, 0.7453, 0.645], ["O", 0.155, 0.5992, 0.6205], ["O", 0.9012, 0.6514, 0.6739], ["O", 0.6797, 0.0354, 0.6846], ["Si", 0.0073, 0.8212, 0.5538], ["Si", 0.5418, 0.6364, 0.6544], ["Si", 0.1646, 0.1369, 0.9351], ["O", 0.8892, 0.9872, 0.7343], ["O", 0.6275, 0.9373, 0.7675], ["Si", 0.0062, 0.7635, 0.9124], ["O", 0.3725, 0.4206, 0.4455], ["Si", 0.6009, 0.6448, 0.9421], ["O", 0.4798, 0.308, 0.6576], ["O", 0.7591, 0.4391, 0.6374], ["Si", 0.0386, 0.2808, 0.5704], ["O", 0.4926, 0.6636, 0.8254], ["Si", 0.8295, 0.1656, 0.8383], ["O", 0.0221, 0.478, 0.9025], ["O", 0.253, 0.7594, 0.5739], ["O", 0.7837, 0.442, 0.4928], ["Si", 0.8956, 0.1523, 0.6415], ["O", 0.3415, 0.1735, 0.7057], ["Si", 0.6847, 0.1093, 0.5117], ["O", 0.2468, 0.3024, 0.7671], ["O", 0.2939, 0.2106, 0.4798], ["O", 0.9549, 0.1687, 0.815], ["O", 0.2676, 0.2349, 0.9109], ["O", 0.4359, 0.0145, 0.4764], ["O", 0.0728, 0.6007, 0.7236], ["O", 0.8622, 0.5136, 0.8225], ["Si", 0.3433, 0.0945, 0.5028], ["O", 0.0457, 0.0819, 0.4764], ["O", 0.5929, 0.6159, 0.4567], ["O", 0.0812, 0.7314, 0.5245], ["O", 0.5657, 0.5518, 0.7586], ["O", 0.6883, 0.4529, 0.562], ["O", 0.3335, 0.4577, 0.6148], ["O", 0.9499, 0.8917, 0.9023], ["Si", 0.41, 0.2645, 0.9092], ["Si", 0.1675, 0.7428, 0.6144], ["O", 0.5088, 0.8686, 0.8692], ["O", 0.2349, 0.0074, 0.5123], ["O", 0.807, 0.9864, 0.9589], ["O", 0.2945, 0.7185, 0.4917], ["O", 0.4692, 0.0587, 0.809], ["Si", 0.009, 0.9955, 0.8754], ["O", 0.2756, 0.0606, 0.9542], ["Si", 0.8006, 0.0933, 0.9255], ["O", 0.9067, 0.6647, 0.9206], ["O", 0.2857, 0.3935, 0.6913], ["O", 0.0793, 0.7836, 0.9537], ["O", 0.5668, 0.5611, 0.6139], ["O", 0.9162, 0.7442, 0.8196], ["O", 0.8234, 0.2224, 0.756], ["Si", 0.549, 0.452, 0.7248], ["O", 0.1104, 0.1783, 0.5469], ["O", 0.4785, 0.5259, 0.6833], ["O", 0.1247, 0.9497, 0.7181], ["O", 0.8054, 0.059, 0.6196], ["O", 0.8892, 0.0882, 0.88], ["O", 0.7097, 0.8087, 0.4838], ["O", 0.4737, 0.1734, 0.8808], ["Si", 0.1042, 0.0576, 0.5209], ["O", 0.5552, 0.4067, 0.4945], ["O", 0.0844, 0.2718, 0.9367], ["O", 0.3987, 0.1344, 0.5461], ["O", 0.2027, 0.525, 0.7811], ["Si", 0.013, 0.0366, 0.7156], ["O", 0.1249, 0.6307, 0.4426], ["O", 0.3663, 0.8749, 0.9918], ["O", 0.7898, 0.2978, 0.8496], ["O", 0.5445, 0.7638, 0.9599], ["O", 0.7764, 0.6471, 0.6062], ["Si", 0.9375, 0.5759, 0.7133], ["O", 0.7233, 0.0876, 0.82], ["O", 0.0453, 0.9328, 0.8326], ["O", 0.4316, 0.9289, 0.5855], ["O", 0.9002, 0.4405, 0.7028], ["O", 0.9875, 0.0775, 0.6685], ["Si", 0.4763, 0.8829, 0.6299], ["O", 0.9647, 0.2277, 0.6078], ["O", 0.6184, 0.8964, 0.6251], ["Si", 0.1712, 0.6451, 0.7564], ["Si", 0.1596, 0.3916, 0.7911], ["Si", 0.0489, 0.788, 0.8277], ["Si", 0.3871, 0.4127, 0.6571], ["O", 0.8901, 0.4611, 0.9673], ["Si", 0.2097, 0.4963, 0.5918], ["Si", 0.7674, 0.4385, 0.8493], ["O", 0.6989, 0.245, 0.5258], ["O", 0.917, 0.878, 0.4615], ["Si", 0.9066, 0.369, 0.4928], ["O", 0.7975, 0.0232, 0.5077], ["O", 0.0354, 0.7881, 0.6007], ["Si", 0.2175, 0.6891, 0.5322], ["O", 0.3889, 0.6544, 0.8932], ["O", 0.4568, 0.3569, 0.7409], ["O", 0.0879, 0.7351, 0.8724], ["O", 0.4631, 0.2822, 0.9546], ["O", 0.1166, 0.0669, 0.8944], ["O", 0.3919, 0.4051, 0.8916], ["O", 0.2195, 0.8129, 0.6518], ["Si", 0.6753, 0.3873, 0.5192], ["O", 0.0461, 0.1572, 0.7402], ["O", 0.0106, 0.4492, 0.4755], ["O", 0.1702, 0.3738, 0.8401], ["O", 0.7139, 0.6116, 0.9681], ["O", 0.3934, 0.9362, 0.7457], ["O", 0.0385, 0.959, 0.5471], ["O", 0.6811, 0.0918, 0.9014], ["O", 0.5516, 0.1208, 0.7367], ["O", 0.0256, 0.3596, 0.7765], ["O", 0.6707, 0.3967, 0.7089], ["Si", 0.7886, 0.3782, 0.6806], ["Hf", 0.1677, 0.3913, 0.8986], ["Si", 0.8231, 0.883, 0.4993], ["O", 0.6651, 0.6761, 0.675], ["Si", 0.3934, 0.5303, 0.9176], ["O", 0.2708, 0.7144, 0.7317], ["O", 0.8634, 0.6224, 0.7518], ["O", 0.7844, 0.4791, 0.8962], ["Si", 0.4895, 0.0579, 0.5736], ["O", 0.645, 0.1264, 0.4607], ["O", 0.8704, 0.8163, 0.5398], ["O", 0.2298, 0.5501, 0.546]]}, "structure_after_r2scan": {"lattice_angstrom": [[11.361, 0.0, 0.0], [0.0, 11.361, 0.0], [0.0, 0.0, 32.791]], "sites_fractional": [["Ge", 0.9995, 0.9855, 0.4337], ["Ge", 0.2909, 0.2838, 0.43], ["Ge", 0.0228, 0.5153, 0.4262], ["Ge", 0.2496, 0.709, 0.4358], ["Ge", 0.5171, 0.0301, 0.4297], ["Ge", 0.7561, 0.2195, 0.4251], ["Ge", 0.516, 0.4787, 0.4405], ["Ge", 0.6962, 0.7206, 0.4358], ["Ge", 0.129, 0.3679, 0.3884], ["Ge", 0.3873, 0.1417, 0.3854], ["Ge", 0.1456, 0.8708, 0.3958], ["Ge", 0.3915, 0.6051, 0.3915], ["Ge", 0.6349, 0.3721, 0.3911], ["Ge", 0.8808, 0.0983, 0.3847], ["Ge", 0.6131, 0.868, 0.39], ["Ge", 0.866, 0.6309, 0.3949], ["Ge", 0.9986, 0.2455, 0.3463], ["Ge", 0.2542, 0.0025, 0.3481], ["Ge", 0.0023, 0.7549, 0.3503], ["Ge", 0.2519, 0.4995, 0.3463], ["Ge", 0.5112, 0.2598, 0.3437], ["Ge", 0.7415, 0.9878, 0.3448], ["Ge", 0.4897, 0.746, 0.3458], ["Ge", 0.7544, 0.5035, 0.3476], ["Ge", 0.125, 0.125, 0.3032], ["Ge", 0.375, 0.375, 0.3032], ["Ge", 0.125, 0.625, 0.3032], ["Ge", 0.375, 0.875, 0.3032], ["Ge", 0.625, 0.125, 0.3032], ["Ge", 0.875, 0.375, 0.3032], ["Ge", 0.625, 0.625, 0.3032], ["Ge", 0.875, 0.875, 0.3032], ["Ge", 0.0, 0.0, 0.2598], ["Ge", 0.25, 0.25, 0.2598], ["Ge", 0.0, 0.5, 0.2598], ["Ge", 0.25, 0.75, 0.2598], ["Ge", 0.5, 0.0, 0.2598], ["Ge", 0.75, 0.25, 0.2598], ["Ge", 0.5, 0.5, 0.2598], ["Ge", 0.75, 0.75, 0.2598], ["Ge", 0.125, 0.375, 0.2165], ["Ge", 0.375, 0.125, 0.2165], ["Ge", 0.125, 0.875, 0.2165], ["Ge", 0.375, 0.625, 0.2165], ["Ge", 0.625, 0.375, 0.2165], ["Ge", 0.875, 0.125, 0.2165], ["Ge", 0.625, 0.875, 0.2165], ["Ge", 0.875, 0.625, 0.2165], ["Ge", 0.0, 0.25, 0.1732], ["Ge", 0.25, 0.0, 0.1732], ["Ge", 0.0, 0.75, 0.1732], ["Ge", 0.25, 0.5, 0.1732], ["Ge", 0.5, 0.25, 0.1732], ["Ge", 0.75, 0.0, 0.1732], ["Ge", 0.5, 0.75, 0.1732], ["Ge", 0.75, 0.5, 0.1732], ["Ge", 0.125, 0.125, 0.1299], ["Ge", 0.375, 0.375, 0.1299], ["Ge", 0.125, 0.625, 0.1299], ["Ge", 0.375, 0.875, 0.1299], ["Ge", 0.625, 0.125, 0.1299], ["Ge", 0.875, 0.375, 0.1299], ["Ge", 0.625, 0.625, 0.1299], ["Ge", 0.875, 0.875, 0.1299], ["Ge", 0.9965, 0.0042, 0.0857], ["Ge", 0.2423, 0.255, 0.0857], ["Ge", 0.0061, 0.493, 0.0844], ["Ge", 0.2493, 0.7492, 0.0867], ["Ge", 0.4993, 0.0023, 0.0888], ["Ge", 0.7455, 0.2556, 0.0862], ["Ge", 0.5011, 0.499, 0.0846], ["Ge", 0.7501, 0.7499, 0.0874], ["Ge", 0.1019, 0.3432, 0.0354], ["Ge", 0.373, 0.1275, 0.0474], ["Ge", 0.1258, 0.8815, 0.0443], ["Ge", 0.3712, 0.6201, 0.0419], ["Ge", 0.6235, 0.3735, 0.0384], ["Ge", 0.865, 0.129, 0.0432], ["Ge", 0.6193, 0.8726, 0.0469], ["Ge", 0.8795, 0.6305, 0.045], ["Ge", 0.9543, 0.2038, 0.9781], ["Ge", 0.2682, 0.9906, 0.0044], ["Ge", 0.0332, 0.7305, 0.0035], ["Ge", 0.226, 0.4979, 0.0026], ["Ge", 0.5084, 0.222, 0.0002], ["Ge", 0.7187, 0.0159, 0.0054], ["Ge", 0.4689, 0.7796, 0.0067], ["Ge", 0.7652, 0.5027, 0.002], ["O", 0.6845, 0.659, 0.8045], ["O", 0.7994, 0.2354, 0.6656], ["Si", 0.6862, 0.5209, 0.5995], ["O", 0.8289, 0.196, 0.9433], ["O", 0.6087, 0.1116, 0.9849], ["Si", 0.8783, 0.5012, 0.9201], ["Si", 0.9394, 0.2184, 0.7682], ["Hf", 0.5376, 0.0185, 0.8562], ["O", 0.4843, 0.5204, 0.9477], ["O", 0.6116, 0.4529, 0.8301], ["O", 0.1123, 0.3738, 0.5851], ["Si", 0.4754, 0.7073, 0.8687], ["Si", 0.5739, 0.5707, 0.8036], ["Hf", 0.4733, 0.1241, 0.6734], ["Si", 0.7124, 0.9557, 0.6428], ["O", 0.7973, 0.8435, 0.6515], ["O", 0.5922, 0.654, 0.8926], ["Si", 0.4805, 0.9919, 0.7614], ["O", 0.3984, 0.9542, 0.6626], ["O", 0.5115, 0.1099, 0.6129], ["Si", 0.3086, 0.2909, 0.7237], ["O", 0.8698, 0.2556, 0.4599], ["Si", 0.818, 0.6169, 0.7979], ["O", 0.2456, 0.4873, 0.9422], ["O", 0.1086, 0.7302, 0.7891], ["O", 0.9312, 0.3256, 0.5357], ["Si", 0.7724, 0.7044, 0.6493], ["Hf", 0.2533, 0.8622, 0.7029], ["O", 0.5906, 0.0385, 0.5393], ["O", 0.0373, 0.0722, 0.9694], ["Hf", 0.7142, 0.0485, 0.7439], ["O", 0.107, 0.5945, 0.0027], ["O", 0.4364, 0.7375, 0.6414], ["O", 0.1381, 0.5916, 0.6167], ["O", 0.8794, 0.646, 0.6733], ["O", 0.662, 0.0293, 0.6817], ["Si", 0.9955, 0.8159, 0.5494], ["Si", 0.5234, 0.6291, 0.6509], ["Si", 0.1376, 0.1182, 0.9341], ["O", 0.8678, 0.9741, 0.7316], ["O", 0.6055, 0.9206, 0.7627], ["Si", 0.9863, 0.7447, 0.9111], ["O", 0.3638, 0.4173, 0.4405], ["Si", 0.5803, 0.629, 0.9411], ["O", 0.4612, 0.2993, 0.654], ["O", 0.7397, 0.4328, 0.6331], ["Si", 0.0255, 0.2727, 0.5678], ["O", 0.4684, 0.6445, 0.8239], ["Si", 0.8046, 0.1466, 0.8366], ["O", 0.9994, 0.4557, 0.9003], ["O", 0.2388, 0.7521, 0.5708], ["O", 0.7761, 0.4388, 0.4888], ["Si", 0.8778, 0.1442, 0.638], ["O", 0.3218, 0.1647, 0.7021], ["Si", 0.6751, 0.1091, 0.5089], ["O", 0.2286, 0.2947, 0.7639], ["O", 0.286, 0.2069, 0.4769], ["O", 0.9302, 0.1554, 0.8137], ["O", 0.242, 0.2159, 0.9076], ["O", 0.4284, 0.0105, 0.4732], ["O", 0.0491, 0.5916, 0.7223], ["O", 0.8363, 0.4901, 0.8207], ["Si", 0.3346, 0.0899, 0.4992], ["O", 0.0374, 0.0823, 0.4738], ["O", 0.5971, 0.6139, 0.4537], ["O", 0.0694, 0.7251, 0.5205], ["O", 0.5457, 0.5377, 0.7566], ["O", 0.6772, 0.4562, 0.557], ["O", 0.3183, 0.4524, 0.6115], ["O", 0.9271, 0.8721, 0.9016], ["Si", 0.3845, 0.2447, 0.9085], ["Si", 0.1508, 0.7347, 0.6104], ["O", 0.4829, 0.8491, 0.8674], ["O", 0.226, 0.0027, 0.5081], ["O", 0.7823, 0.9725, 0.9576], ["O", 0.2855, 0.7133, 0.4892], ["O", 0.4499, 0.0403, 0.8063], ["Si", 0.9847, 0.9761, 0.8744], ["O", 0.2523, 0.0591, 0.9566], ["Si", 0.7754, 0.0766, 0.9236], ["O", 0.8882, 0.6445, 0.9191], ["O", 0.2673, 0.3854, 0.6878], ["O", 0.0622, 0.7654, 0.9519], ["O", 0.5504, 0.5563, 0.6101], ["O", 0.8967, 0.7187, 0.8175], ["O", 0.8032, 0.2092, 0.7534], ["Si", 0.531, 0.4421, 0.7212], ["O", 0.101, 0.1715, 0.5451], ["O", 0.4613, 0.5173, 0.6798], ["O", 0.1025, 0.9369, 0.7146], ["O", 0.7876, 0.0509, 0.6162], ["O", 0.865, 0.0683, 0.878], ["O", 0.6989, 0.8167, 0.4793], ["O", 0.4481, 0.153, 0.8799], ["Si", 0.0961, 0.0533, 0.5178], ["O", 0.5452, 0.4092, 0.4896], ["O", 0.0644, 0.2553, 0.9371], ["O", 0.3877, 0.1287, 0.5429], ["O", 0.1795, 0.5141, 0.7791], ["Si", 0.9913, 0.0248, 0.7131], ["O", 0.116, 0.6315, 0.4392], ["O", 0.3642, 0.8788, 0.9883], ["O", 0.7598, 0.2767, 0.8486], ["O", 0.5272, 0.7499, 0.9583], ["O", 0.7605, 0.6438, 0.604], ["Si", 0.9152, 0.5644, 0.7112], ["O", 0.7008, 0.0674, 0.8172], ["O", 0.0163, 0.9144, 0.8312], ["O", 0.4194, 0.9223, 0.5814], ["O", 0.8835, 0.4301, 0.6978], ["O", 0.9665, 0.0705, 0.6666], ["Si", 0.4586, 0.8754, 0.6262], ["O", 0.9512, 0.2175, 0.6049], ["O", 0.601, 0.8873, 0.623], ["Si", 0.1495, 0.6346, 0.7543], ["Si", 0.1401, 0.3795, 0.7894], ["Si", 0.0263, 0.7701, 0.826], ["Si", 0.3691, 0.4043, 0.6537], ["O", 0.8703, 0.4451, 0.9662], ["Si", 0.1946, 0.4894, 0.5881], ["Si", 0.7413, 0.4182, 0.8482], ["O", 0.6856, 0.2457, 0.5222], ["O", 0.9094, 0.8794, 0.4587], ["Si", 0.8988, 0.3663, 0.4901], ["O", 0.79, 0.0254, 0.5058], ["O", 0.0198, 0.7812, 0.5965], ["Si", 0.2056, 0.6825, 0.5287], ["O", 0.3657, 0.6339, 0.8922], ["O", 0.4389, 0.3458, 0.7365], ["O", 0.067, 0.7184, 0.8707], ["O", 0.4366, 0.263, 0.9539], ["O", 0.0939, 0.0474, 0.8926], ["O", 0.37, 0.3866, 0.8912], ["O", 0.2016, 0.8037, 0.6483], ["Si", 0.6643, 0.3884, 0.5144], ["O", 0.0256, 0.1418, 0.7395], ["O", 0.0043, 0.4472, 0.4744], ["O", 0.1526, 0.3621, 0.8384], ["O", 0.6944, 0.5968, 0.9667], ["O", 0.371, 0.925, 0.7421], ["O", 0.0309, 0.9525, 0.5432], ["O", 0.6574, 0.0719, 0.8986], ["O", 0.5302, 0.1079, 0.7342], ["O", 0.0063, 0.3447, 0.7752], ["O", 0.6535, 0.3896, 0.705], ["Si", 0.7701, 0.3707, 0.676], ["Hf", 0.1482, 0.3742, 0.8976], ["Si", 0.8136, 0.8857, 0.4958], ["O", 0.6451, 0.6693, 0.6722], ["Si", 0.3721, 0.5112, 0.9176], ["O", 0.2481, 0.7034, 0.7287], ["O", 0.8366, 0.5988, 0.7501], ["O", 0.762, 0.4596, 0.895], ["Si", 0.4781, 0.0516, 0.5702], ["O", 0.638, 0.1231, 0.4578], ["O", 0.8589, 0.814, 0.5356], ["O", 0.216, 0.5432, 0.5425]]}, "definitions": "The barrier for holes is the channel's valence edge less the insulator's, and that for electrons is the insulator's conduction edge less the channel's. By our own rule, the glass's valence edge passes over one filled level for every 20 anions, which in oxides usually puts it 0.2 to 0.7 eV under the highest, and with nitrogen can put it further. Its conduction edge passes over up to as many empty levels that are spread over fewer than ten atoms.", "run_times": ["r²SCAN and HSE06 on the channel's crystal in our DFT code (8 atoms): 44 s on 16 vCPUs (Intel Xeon).", "melt, quench and vibrations of the glass with PET-MAD, 6 runs (114 atoms): 2,569 to 2,647 s each on 4 vCPUs (AMD EPYC).", "r²SCAN relaxation of the glass in our DFT code, 6 runs (114 atoms): 123 to 323 s each on 16 vCPUs (AMD EPYC, Intel Xeon).", "levels of the glass in our DFT code, once with HSE06 and twice with dielectric-dependent PBE0, 6 runs (114 atoms): 223 to 369 s each on 16 vCPUs (AMD EPYC, Intel Xeon).", "melt and quench of the insulator on the channel with PET-MAD, 10 runs (245 atoms): 665 to 1,480 s each on 16 vCPUs (AMD EPYC, Intel Xeon).", "r²SCAN relaxation of the stack in our DFT code, 10 runs (245 atoms): 317 to 953 s each on 16 vCPUs (AMD EPYC, Intel Xeon)."]}